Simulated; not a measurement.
{"formula": "SrIn6Ga2", "space_group": "P4/mmm", "property": "plasma frequency and Fermi velocity", "method": {"name": "r²SCAN", "program": "The DFT code and BoltzTraP2 26.3.1", "known_error": "In our tests on 28 metals, its plasma frequencies missed the measured ones by 13% in the median and were mostly too high, most of all in the magnets Fe and FeSn, at 1.7 and 2.6 times the measured."}, "notes": ["BoltzTraP2 interpolated the bands from 1470 irreducible k-points. The sums over the Fermi surface are at 300 K, without spin–orbit coupling. The plasma frequency is Drude's, unscreened. All electrons are taken to have one mean free path λ, which isn't calculated. Correlations that make electrons heavier are left out."], "structure": {"cell": {"a": 4.583, "c": 10.963}, "sites": [["Sr", "1a", 0, 0, 0], ["In", "1b", 0, 0, 0.5], ["In", "1d", 0.5, 0.5, 0.5], ["In", "4i", 0, 0.5, 0.2718], ["Ga", "2h", 0.5, 0.5, 0.1134]], "relaxed_in": "r²SCAN", "starting_structure": "a calculated one from the Alexandria database"}, "values": {"plasma_frequency_eV": 5.84, "rms_fermi_velocity_1e5_m_per_s": 9.14, "resistivity_times_mean_free_path_1e-16_ohm_m2": 14.0, "lowest_plasma_frequency_eV": 5.1, "highest_plasma_frequency_eV": 6.18, "resistivity_times_mean_free_path_along_best_axis_1e-16_ohm_m2": 12.6, "resistivity_times_mean_free_path_along_worst_axis_1e-16_ohm_m2": 17.9}, "ground_state": {"method": "r²SCAN", "program": "dft", "energy_above_hull_meV_per_atom": 61, "magnetic_order": "none"}, "notes_on_the_results": {"notes": ["The plasma frequency is 6.18 eV in the ab plane and 5.10 along c, with a root mean square of 5.84. On their own k-mesh, these sums have 0.40 states per eV and atom at the Fermi level.", "The resistivity times λ is 12.6 × 10⁻¹⁶ Ω m² in the ab plane and 17.9 along c, with a harmonic mean of 14.0."]}, "run_times": {"this_property": ["r²SCAN single point with band energies (9 atoms, 196 k-points, bands at 40 k-points): 18 s on 4 vCPUs (AMD EPYC).", "r²SCAN single point with band energies, 8 runs (9 atoms, 196 k-points): from 8 s (bands at 98 k-points) to 21 s (bands at 1,470 k-points) on 16 vCPUs (AMD EPYC), summing to 1.9 min.", "BoltzTraP2, band interpolation and Boltzmann transport, 5 runs (9 atoms, 6 bands): from 7 s (40 irreducible k-points) to 26 s (1,470 irreducible k-points) on 4 vCPUs (AMD EPYC), summing to 64 s.", "Together these used 36 vCPU-minutes."]}}